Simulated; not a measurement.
{"formula": "GdLuO3", "space_group": "Pnma", "property": "magnetic ground state among collinear orders", "method": {"name": "r²SCAN", "program": "dft", "known_error": "On compounds whose moments are Gd's in our tests, it told rightly whether a magnet has a net moment or is an antiferromagnet in 74 of 88, and gave a net moment to 14 of the 68 antiferromagnets. Its competing phases and elements may have used one too. Put on one zero, their energies agreed within 0.13 meV per atom in nine of ten, but about one magnetic run in fifty ended in another state."}, "notes": ["The moments are spins alone, and a site's is that within a sphere whose radius is about 0.4 of its atom's shortest bond.", "The gap in r²SCAN is typically 20 to 30% too narrow, by our tests."], "caution": "Some of these results are doubtful; see the notes after them.", "values": {"magnetic_order": "antiferromagnetic", "kind_of_order_is_decided_in_this_method": true, "net_moment_μB_per_formula_unit": 0.0, "site_moments_μB": {"Gd": [6.85, -6.85]}, "list_of_orders": [{"order": "the ground state's order (spins opposed in all of the Gd–Gd pairs at 3.93 Å, all at 4.19 Å and all at 4.23 Å)", "energy_meV_per_magnetic_atom": -1.3}, {"order": "spins opposed in all of the Gd–Gd pairs at 3.93 Å, half at 4.19 Å and all at 4.23 Å", "energy_meV_per_magnetic_atom": -1.1}, {"order": "spins opposed in all of the Gd–Gd pairs at 3.93 Å, none at 4.19 Å and all at 4.23 Å", "energy_meV_per_magnetic_atom": -0.9}, {"order": "spins opposed in half of the Gd–Gd pairs at 3.93 Å, all at 4.19 Å and half at 4.23 Å", "energy_meV_per_magnetic_atom": -0.8}, {"order": "parallel spins", "energy_meV_per_magnetic_atom": 0}]}, "structure": {"cell": {"a": 5.905, "b": 8.263, "c": 5.632}, "sites": [["Gd", "4c", 0.0563, 0.25, 0.4805], ["Lu", "4a", 0, 0, 0], ["O", "4c", 0.4319, 0.25, 0.6406], ["O", "8d", 0.191, 0.5742, 0.6874]], "relaxed_in": "r²SCAN", "starting_structure": "a calculated one from the Materials Project"}, "ground_state": {"method": "r²SCAN", "program": "dft", "energy_above_hull_meV_per_atom": 46}, "notes_on_the_results": {"notes": ["By their coarse meshes of k-points, the list's energies can be several meV off.", "Another structure of this formula, one built by analogy with a form of GdErO₃, in space group C2, lies 35 meV per atom below the crystal.", "Spins are opposed in all of the Gd–Gd pairs at 3.93 Å and in all at 4.19 Å. The spins form alternating (110) layers, 2.4 Å apart.", "This is the lowest state found from 14 collinear starts. The list's distances and energies, per Gd, are from rougher runs with fewer k-points, on the structure relaxed from parallel spins. With the full k-points, and relaxed only where that promised a gain, this state lies 1.3 meV per Gd below parallel spins. Relaxing this order promised next to no gain, so its structure is the one to which the parallel start relaxed. The list leaves out further states, from −0.6 up."]}}